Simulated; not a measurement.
{"formula": "LaPdAuSn2", "space_group": "I-4m2", "property": "Bader charges", "method": {"name": "r²SCAN, with Bader's analysis of the density", "program": "our DFT code", "known_error": "In our tests on over 100 crystals, our DFT code's and VASP's mean charges of an element differed by 0.01 e in the median, and by about 0.3 e at most, in perchlorates, where our DFT code's match a calculation with all the electrons."}, "notes": ["A Bader charge is not an oxidation state: in a salt it's usually smaller, and in an alloy it also counts how the atoms share the space.", "Our own script averages the atoms' charges, and gives any maximum of the density on a bond between two like atoms of a non-metal or metalloid to those atoms.", "Electrons between the atoms, as in an electride, count as an atom's unless the density has a maximum there.", "The values leave out spin–orbit coupling."], "caution": "The crystal's structure or ground state is in some doubt; see the notes after the results.", "values": {"mean_charges_e": {"La": 1.59, "Pd": -0.73, "Au": -0.94, "Sn": 0.04}, "mean_basin_volumes_Å3": {"La": 24.5, "Pd": 22.3, "Au": 25.1, "Sn": 23.6}}, "structure": {"cell": {"a": 4.659, "c": 10.973}, "sites": [["La", "2a", 0, 0, 0], ["Pd", "2c", 0, 0.5, 0.25], ["Au", "2d", 0, 0.5, 0.75], ["Sn", "4e", 0, 0, 0.3723]], "relaxed_in": "r²SCAN", "starting_structure": "a guess, made by putting other elements into a known structure and scaling its cell"}, "ground_state": {"method": "r²SCAN", "program": "our DFT code", "energy_above_hull_meV_per_atom": 65, "magnetic_order": "none"}, "notes_on_the_results": {"notes": ["The remaining notes are on the crystal's structure and ground state.", "The crystal lies 65 meV per atom above another structure of this formula, one from OQMD in space group P2_1/m."]}, "run_times": {"this_property": ["Our DFT code, r²SCAN single point with Bader charges (5 atoms, 864 k-points): 44 s on 4 vCPUs (Intel Xeon)."]}}